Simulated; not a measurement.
{"formula": "Zr5TiIn6", "space_group": "Immm", "property": "magnetic ground state among collinear orders", "method": {"name": "r²SCAN", "program": "dft", "known_error": "On metals with no moment on V to Ni or in an f shell in our tests, it told rightly whether a magnet has a net moment or is an antiferromagnet in 4 of 7, gave moments to 7 of 18 that have no magnetic order, and made weak magnets' moments several times too large. Its competing phases and elements may have used any of our builds. Put on one zero, their energies agreed within 0.13 meV per atom in nine of ten, but about one magnetic run in fifty ended in another state."}, "notes": ["The moments are spins alone, and a site's is that within a sphere whose radius is about 0.4 of its atom's shortest bond.", "A label such as Zr1 counts that element's sites, in the structure's order.", "r²SCAN can give a metal moments that are too large, or that the real one lacks, and can choose the wrong order."], "caution": "Some of these results are doubtful; see the notes after them.", "values": {"magnetic_order": "antiferromagnetic", "kind_of_order_is_decided_in_this_method": true, "net_moment_μB_per_formula_unit": 0.0, "site_moments_μB": {"Zr1": [0.22, -0.22], "Zr2": [0.05, -0.05], "Zr3": [0.07, -0.07], "Ti": [0.96, -0.96]}, "list_of_orders": [{"order": "the ground state's order (spins opposed in none of the Ti–Ti pairs at 4.41 Å and all at 8.26 Å)", "energy_meV_per_magnetic_atom": -14.7}, {"order": "parallel spins", "energy_meV_per_magnetic_atom": 0}, {"order": "spins opposed in none of the Ti–Ti pairs at 4.41 Å and half at 8.26 Å", "energy_meV_per_magnetic_atom": 6.4}, {"order": "spins opposed in all of the Ti–Ti pairs at 4.41 Å and half at 8.26 Å", "energy_meV_per_magnetic_atom": 15.0}]}, "structure": {"cell": {"a": 4.398, "b": 8.885, "c": 13.221}, "sites": [["Zr", "2a", 0, 0, 0], ["Zr", "4i", 0, 0, 0.3375], ["Zr", "4j", 0.5, 0, 0.1666], ["Ti", "2d", 0.5, 0, 0.5], ["In", "4h", 0, 0.2476, 0.5], ["In", "8l", 0, 0.2512, 0.1654]], "relaxed_in": "r²SCAN", "starting_structure": "a calculated one from the Alexandria database"}, "ground_state": {"method": "r²SCAN", "program": "dft", "energy_above_hull_meV_per_atom": 8}, "notes_on_the_results": {"notes": ["By their coarse meshes of k-points, the list's energies can be several meV off.", "Spins are parallel out to 4.40 Å, and opposed in all of the Ti–Ti pairs at 8.26 Å and in none at 8.80 Å. The spins form alternating (001) layers, 6.6 Å apart.", "This is the lowest state found from five collinear starts. The list's distances and energies, per Ti, are from rougher runs with fewer k-points, on the structure relaxed from parallel spins. With the two compared states relaxed and with the full k-points, this state lies 9.0 meV per Ti below parallel spins. The list leaves out the state without moments, which lies at +36."]}}